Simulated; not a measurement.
{"formula": "Pu2HfH6", "space_group": "Immm", "property": "band gap", "method": {"name": "HSE06, without phonons or spin–orbit coupling", "program": "dft", "known_error": "In our tests HSE06 closed several narrow gaps, of up to 0.3 eV, and an optical one of 0.75 eV. A zero can also be false where the real crystal has a lower symmetry."}, "notes": ["The run keeps the crystal's symmetry, so it could miss a gap that needs orbitals or charges to order.", "The remaining notes are on the crystal's structure and ground state.", "A partly filled 5f shell has several states in r²SCAN, and a calculation can end in one that is up to 0.1 eV per atom above the lowest, with another gap and another ranking of the magnetic orders. In our tests, r²SCAN's volumes for metals with moments on plutonium ran from 6% too small to 10% too large.", "The ground state's moments on plutonium are the spins alone, without the orbital moments that spin–orbit coupling brings. The real moments on plutonium, and their order, may be quite different, and in many such metals they vanish.", "DFT can miss strong correlation in the 5f bands of plutonium, so the real states at the Fermi level may be quite different.", "r²SCAN can give a metal moments that are too large, or that the real one lacks, and can choose the wrong order."], "caution": "The crystal's structure or ground state is in some doubt; see the notes after the results.", "structure": {"cell": {"a": 3.51, "b": 5.287, "c": 10.769}, "sites": [["Pu", "4i", 0, 0, 0.3394], ["Hf", "2a", 0, 0, 0], ["H", "4h", 0, 0.2887, 0.5], ["H", "8l", 0, 0.2221, 0.1555]], "relaxed_in": "r²SCAN", "starting_structure": "a calculated one from the Alexandria database"}, "values": {"band_gap_eV": 0.0}, "ground_state": {"method": "r²SCAN", "program": "dft", "energy_above_hull_meV_per_atom": 35, "band_gap_eV": 0.0, "band_gap_with_spin_orbit_eV": 0.0, "magnetic_order": "antiferromagnetic"}, "notes_on_the_results": {"notes": ["The remaining notes are on the crystal's structure and ground state.", "In its magnetic order, a distortion strains the crystal by up to 0.5% and shifts atoms by up to 0.02 Å, which is averaged out in the structure that is given.", "Spin–orbit coupling takes the ground state's density of states at the Fermi level from 0.44 to 0.33 per eV per atom."]}, "run_times": {"this_property": ["HSE06 single point with band energies, 4 runs (18 atoms, 108 k-points, bands at 13 k-points, spin-polarised): 16 min to 1.9 h each on 16 vCPUs (Intel Xeon), summing to 3.0 h.", "PBEsol+U single point, 3 runs (18 atoms, 24 k-points, spin-polarised): 16 to 69 s each on 4 vCPUs (Intel Xeon), summing to 2.0 min.", "PBEsol+U single point (18 atoms, 24 k-points, spin-polarised): 24 s on 16 vCPUs (Intel Xeon).", "PBEsol+U search for the lowest filling of the orbitals (18 atoms, 24 k-points, spin-polarised, light settings): 9.6 min on 4 vCPUs (Intel Xeon).", "Together these used 48 vCPU-hours."]}}